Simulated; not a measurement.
{"formula": "BaCaSi2", "space_group": "Amm2", "property": "relaxed structure and formation energy", "method": {"name": "r²SCAN", "program": "dft", "known_error": "On alloys and other crystals with few anions or none in our tests, it missed measured formation enthalpies by 0.05 eV per atom and volumes by 1.5% on average. Its competing phases and elements may have used any of our builds. Put on one zero, their energies agreed within 0.13 meV per atom in nine of ten, but about one magnetic run in fifty ended in another state."}, "notes": ["A learned potential took the relaxation's first steps, and DFT finished it. No distortion of lower symmetry was looked for, except any that an order of spins or orbitals brings, so the crystal may be unstable against one.", "The hull is built from a list of measured and predicted phases of these elements, in the same method. Most of those were relaxed by a learned potential and then loosely by DFT, which in a few left the potential's cell as it was.", "The states at the Fermi level are averaged over about 0.1 eV.", "A label such as Si1 counts that element's sites, in the structure's order.", "The formation energy is relative to bcc Ba, fcc Ca and diamond Si.", "Our list of phases has no other structure of this formula, so none was compared."], "structure": {"cell": {"a": 4.011, "b": 4.733, "c": 11.936}, "sites": [["Ba", "2a", 0, 0, 0], ["Ca", "2b", 0.5, 0, 0.2691], ["Si", "2a", 0, 0, 0.7156], ["Si", "2b", 0.5, 0, 0.5959]], "relaxed_in": "r²SCAN", "before_relaxation": {"source": "a calculated one from the Open Quantum Materials Database", "space_group": "Amm2", "cell": {"a": 4.014, "b": 4.736, "c": 11.929}, "sites": [["Ba", "2a", 0, 0, 0], ["Ca", "2b", 0.5, 0, 0.2716], ["Si", "2a", 0, 0, 0.7162], ["Si", "2b", 0.5, 0, 0.5952]]}}, "values": {"formation_energy_eV_per_atom": -0.526, "energy_above_hull_meV_per_atom": 44, "cohesive_energy_eV_per_atom": 3.89, "band_gap_eV": 0.0, "states_at_fermi_level_per_eV_per_atom": 0.3, "unenhanced_sommerfeld_coefficient_mJ_per_K2_per_mol_of_atoms": 0.71, "density_g_per_cm3": 3.42, "volume_Å3_per_atom": 28.32, "magnetic_order": "none", "dimensions_of_bonding": 3, "is_polar": true, "nearest_neighbours_Å": {"Si–Si": 2.46, "Ca–Si": 3.14, "Ba–Si": 3.31}, "neighbours": {"Ba": "7 Si (4 at 3.31, 1 at 3.39 and 2 at 3.50 Å), 6 Ca (2 at 3.79 and 4 at 4.15 Å) and 2 Ba at 4.01 Å", "Ca": "6 Si (2 at 3.14 and 4 at 3.17 Å), 6 Ba (2 at 3.79 and 4 at 4.15 Å) and 2 Ca at 4.01 Å [1 more Si at 3.90 Å]", "Si1": "2 Si at 2.46 Å (109° apart), 4 Ca at 3.17 Å and 3 Ba (1 at 3.39 and 2 at 3.50 Å)", "Si2": "2 Si at 2.46 Å (109° apart), 2 Ca at 3.14 Å and 4 Ba at 3.31 Å"}, "lowest_mixture_of_other_formulas": [{"formula": "BaSi", "space_group": "Cmcm", "share_of_atoms": 0.5, "formation_energy_eV_per_atom": -0.531, "structure_is_from": "the Materials Project"}, {"formula": "CaSi", "space_group": "Cmcm", "share_of_atoms": 0.5, "formation_energy_eV_per_atom": -0.609, "structure_is_from": "the Materials Project"}], "energy_above_that_mixture_meV_per_atom": 44}, "notes_on_the_results": {"notes": ["The relaxed crystal is itself among the listed phases, one from OQMD.", "No moments survive from a start with parallel spins."]}, "run_times": {"relaxation_and_ground_state": ["The learned potential PET-MAD, first guess at the structure, which DFT may not use (4 atoms): 11 s on 4 vCPUs (Intel Xeon).", "r²SCAN single point, 3 runs (4 atoms): from 7 s (270 k-points, light settings) to 11 s (270 k-points, spin-polarised, light settings) on 4 vCPUs (AMD EPYC), summing to 28 s.", "r²SCAN relaxation (4 atoms, 336 k-points, 5 steps): 16 s on 4 vCPUs (AMD EPYC).", "r²SCAN relaxation (4 atoms, 1,920 k-points, 6 steps): 19 s on 16 vCPUs (AMD EPYC).", "r²SCAN single point with band energies (4 atoms, 400 k-points, bands at 304 k-points): 16 s on 4 vCPUs (AMD EPYC).", "Together these used 9.8 vCPU-minutes."]}}